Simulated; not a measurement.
{"formula": "K4(H6TeO6)(P4O12)·2H2O", "space_group": "C2/c", "property": "orbital make-up of the electronic states", "method": {"name": "r²SCAN, with Löwdin's projections of the states", "program": "our DFT code", "known_error": "In our tests on 61 crystals, our DFT code and VASP agreed within 0.05 eV on a centre and 1 point on a share nine times in ten, but another choice of orbitals often changes a share by 10 to 60% of itself, and typically moves a centre by 0.1 eV, or by 0.3 for an early metal's d and 0.7 for a metal's p."}, "notes": ["Our DFT code projects the states on free atoms' orbitals, made orthogonal by Löwdin's method, and our own script averages over energy, so counts and shares are approximate.", "A shell's centre is the mean energy of the middle 80% of its filled states, over all its element's atoms, and its marks are the means around their 10% and 90% points. Its count includes its share of the bonds, so a formally empty shell has one too.", "What a shell has below the lowest energy that is counted, as in the 2s bands of N, O and F, is left out, so its count can be short.", "Energies are from the valence-band top, and states are counted down to −12 eV, or −17 for K 3p and Te 5s. A shell may have gaps between its marks, so its centre is a mean and needn't be a level. Weight in a distant band can pull a mark far out, and the centre too.", "The shares of the highest filled and the lowest empty state are means over any states that are degenerate with them. Those within 0.3 eV can differ, since a flatter band nearby can outweigh that state.", "The rest of the states lies in shells that aren't named, such as most elements' outer s, or in no orbital, as between the atoms. Most metals' empty p shells aren't projected on, so their neighbours' counts and shares take in part of that weight.", "These states are calculated without spin–orbit coupling, which would split Te 5p.", "The remaining notes are on the crystal's structure and ground state.", "The gap in r²SCAN is typically 20 to 30% too narrow, by our tests."], "values": {"filled_shells": {"K 3p": {"electrons_per_atom": 6.0, "centre_eV": -10.45, "lower_mark_eV": -10.7, "upper_mark_eV": -10.2}, "H 1s": {"electrons_per_atom": 0.3, "centre_eV": -5.94, "lower_mark_eV": -7.6, "upper_mark_eV": -3.5}, "P 3p": {"electrons_per_atom": 1.2, "centre_eV": -5.23, "lower_mark_eV": -9.5, "upper_mark_eV": -1.5}, "Te 5s": {"electrons_per_atom": 0.8, "centre_eV": -10.02, "lower_mark_eV": -10.3, "upper_mark_eV": -8.6}, "Te 5p": {"electrons_per_atom": 1.4, "centre_eV": -5.7, "lower_mark_eV": -7.0, "upper_mark_eV": -3.2}, "O 2p": {"electrons_per_atom": 5.0, "centre_eV": -2.54, "lower_mark_eV": -6.7, "upper_mark_eV": -0.4}}, "shares_within_0.3_eV_of_the_valence_band_top_percent": {"O 2p": 98, "P 3p": 1, "the rest": 2}, "shares_within_0.3_eV_of_the_conduction_band_bottom_percent": {"O 2p": 46, "Te 5s": 33, "H 1s": 4, "the rest": 17}, "shares_of_the_highest_filled_state_percent": {"O 2p": 98, "the rest": 1}, "shares_of_the_lowest_empty_state_percent": {"O 2p": 38, "Te 5s": 27, "H 1s": 5, "the rest": 30}}, "structure": {"cell": {"a": 9.714, "b": 11.409, "c": 17.082, "beta": 99.28}, "sites": [["K", "4e", 0, 0.0742, 0.25], ["K", "4e", 0, 0.7071, 0.25], ["K", "8f", 0.1706, 0.3788, 0.5689], ["H", "8f", 0.0274, 0.1576, 0.0954], ["H", "8f", 0.111, 0.3194, 0.9778], ["H", "8f", 0.1317, 0.129, 0.9265], ["H", "8f", 0.1444, 0.1188, 0.5972], ["H", "8f", 0.2205, 0.3266, 0.9226], ["P", "8f", 0.0097, 0.3548, 0.3651], ["P", "8f", 0.2042, 0.4359, 0.2636], ["Te", "4a", 0, 0, 0], ["O", "8f", 0.0354, 0.4032, 0.0626], ["O", "8f", 0.083, 0.2392, 0.3695], ["O", "8f", 0.0987, 0.1052, 0.0775], ["O", "8f", 0.1008, 0.4521, 0.3286], ["O", "8f", 0.1204, 0.0431, 0.925], ["O", "8f", 0.1235, 0.3393, 0.2045], ["O", "8f", 0.1312, 0.2904, 0.9271], ["O", "8f", 0.1306, 0.1228, 0.5383], ["O", "8f", 0.1628, 0.1198, 0.6984], ["O", "8f", 0.2074, 0.4487, 0.7238]], "relaxed_in": "r²SCAN", "starting_structure": "a measured one from the Crystallography Open Database"}, "ground_state": {"method": "r²SCAN", "program": "our DFT code", "energy_above_hull_meV_per_atom": 28, "magnetic_order": "none"}, "notes_on_the_results": {"notes": ["The highest energy at which K 3p holds most of the states is −10.22 eV, with no empty range between that and the next filled states."]}, "run_times": {"this_property": ["Our DFT code, r²SCAN single point with density of states (78 atoms, 48 k-points, 256-point k-mesh for the density of states): 4.5 min on 16 vCPUs (AMD EPYC)."]}}